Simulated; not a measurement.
{"formula": "Sr3Cu2Sc2O5S2", "space_group": "I4/mmm", "property": "an insulator's quasiparticle gap, as photoemission measures it", "method": {"name": "G₀W₀, starting from the crystal as relaxed in r²SCAN", "program": "dft", "settings": {"start": "PBE"}, "as_run": ["G₀W₀ from PBE, by the DFT code, on the structure that r²SCAN relaxed in the DFT code, with the screening's full dependence on frequency and without spin–orbit coupling or phonons."], "by_quantity": ["band gap, least direct gap: G₀W₀ from PBE"], "in_general": "One step of many-body perturbation theory corrects a starting functional's band edges for screened exchange and correlation. Excitons, phonons and spin–orbit coupling, which usually lower absorption edges, are left out. Started from r²SCAN it averaged 0.1 eV above 24 simple solids' measured gaps, and started from HSE06 0.3, scattering by 0.2. Those tests extrapolated the basis, where this calculation takes the DFT code's correction for it, and their errors needn't hold where compact d or f levels form a band edge. The DFT code calculates the quasiparticle levels. Our own scripts extrapolate them in k-points, apply the DFT code's correction for the incomplete basis, interpolate the corrections onto the crystal's denser bands, and for heavy atoms may estimate spin–orbit coupling from its effect in r²SCAN.", "caveats": ["One step of GW depends on its start. From PBE it usually leaves gaps too narrow, most with shallow filled d levels, or where it more than doubles PBE's gap."]}, "notes": ["G₀W₀ from PBE, by the DFT code, on the structure that r²SCAN relaxed in the DFT code, with the screening's full dependence on frequency and without spin–orbit coupling or phonons."], "caution": "Some of these results are doubtful; see the notes after them.", "values": {"band_gap_by_G₀W₀_from_PBE_in_eV": 3.19, "least_direct_gap_by_G₀W₀_from_PBE_in_eV": 3.2, "excess_of_the_least_direct_gap_over_the_band_gap_by_G₀W₀_from_PBE_in_eV": 0}, "structure": {"cell": {"a": 4.068, "c": 25.936}, "sites": [["Sr", "2a", 0, 0, 0], ["Sr", "4e", 0, 0, 0.1445], ["Cu", "4d", 0, 0.5, 0.25], ["Sc", "4e", 0, 0, 0.4237], ["O", "2b", 0, 0, 0.5], ["O", "8g", 0, 0.5, 0.0864], ["S", "4e", 0, 0, 0.3009]], "relaxed_in": "r²SCAN", "starting_structure": "a measured one from the Crystallography Open Database"}, "notes_on_the_results": {"notes": ["Band gap by G₀W₀: 3.19 eV, direct, at Γ. Other k-points, in another valley or along a flat band, lie so near an edge in energy that whether the gap is direct is too close to tell. Taken at face value, the valence band is 0.05 eV lower at a point near k = (0.12, 0, 1) than at Γ. Here k is in the reciprocal axes of the conventional cell.", "In PBE, G₀W₀'s two edge states lie 1.76 eV apart. With bare exact exchange in place of PBE's exchange and correlation they would lie 11.7 eV apart, so screening takes back 8.5 eV. The quasiparticles' weights Z are 0.73 at the top and 0.80 at the bottom.", "Convergence: 49 k-points, with the screening and the empty bands cut off at 100 eV, give an unconverged 2.70 eV between the final edge states. Extrapolating the mesh, from 25 and 49 points, changes that by 0.00 eV. The DFT code's own correction for the incomplete basis, taken from two further runs on that finer mesh, one without it and one with it and with the program's own choice of bands and screening cutoff, changes those states' separation by +0.50 eV. An edge lies between the mesh's points, where the correction is interpolated. The numerical error is about ±0.25 eV, mostly from the basis. That error's share from the basis isn't measured for this crystal, but is taken as 40% of the correction, and at least 0.25 eV.", "The compact d levels of Cu converge very slowly with the basis in GW, so where they form a band edge, the gap rests on the DFT code's correction for that basis, and may be off by a few tenths of an eV. Spin–orbit coupling narrows r²SCAN's gap by 0.02 eV."], "on_the_method": {"caveats": ["The compact d levels of Cu converge very slowly with the basis in GW, so where they form a band edge, the gap rests on the DFT code's correction for that basis, and may be off by a few tenths of an eV.", "An edge lies between the mesh's points, where the correction is interpolated. The numerical error is about ±0.25 eV, mostly from the basis. That error's share from the basis isn't measured for this crystal, but is taken as 40% of the correction, and at least 0.25 eV."], "uncertainty_of_the_calculation": {"band gap": "0.25 eV"}}}, "run_times": {"this_calculation": ["G₀W₀@PBE quasiparticle energies with their ground state (14 atoms, 25 k-points, 553 bands, 100 eV screening cutoff): 3.5 min on 4 vCPUs (AMD EPYC).", "G₀W₀@PBE quasiparticle energies with their ground state (14 atoms, 49 k-points, 553 bands, 100 eV screening cutoff): 10 min on 16 vCPUs (AMD EPYC).", "G₀W₀@PBE quasiparticle energies without the basis correction, with their ground state (14 atoms, 49 k-points, 553 bands, 100 eV screening cutoff): 3.4 min on 4 vCPUs (Intel Xeon).", "G₀W₀@PBE quasiparticle energies with the basis correction, with their ground state (14 atoms, 49 k-points, 372 bands, 100 eV screening cutoff): 2.5 min on 4 vCPUs (Intel Xeon).", "r²SCAN single point with band energies (14 atoms, 49 k-points, bands at 14 k-points): 10 s on 4 vCPUs (Intel Xeon).", "r²SCAN+SOC single point with band energies (14 atoms, 49 k-points, with a search for the band edges over many further k-points): 30 s on 16 vCPUs (Intel Xeon).", "Together these used 3.5 vCPU-hours."]}}